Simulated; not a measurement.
{"material": "amorphous Ti₀.₈Hf₀.₂O₂ on GaN", "family": "amorphous insulators on GaN and silicon carbide", "design": {"channel": "GaN", "host": "Ti", "guest": "Hf", "share": 0.2, "nitrogen": 0}, "what": "one cell of amorphous Ti₀.₈Hf₀.₂O₂", "formula": "Hf7Ti28O70", "method": "Quenched from the melt with the learned potential PET-MAD, which also gave the vibrations, and relaxed with its cell in r²SCAN (our DFT code). The gap with vibrations is from one snapshot, so its difference from the gap at rest is noisy. A gap is at Γ. It passes over one filled level for every 20 anions, and up to as many empty ones that are spread over fewer than ten atoms. Our DFT code is version 0.2.0, and VASP is version 6.6.1, in our patched build r10. PET-MAD gives forces in two ways, as the gradient of its energy and by a quicker direct prediction, which needn't agree with it. This cell was quenched with the gradient, and the glasses in the method's own check against measurements with the direct forces. The optical permittivity is from r²SCAN in VASP.", "check_against_measurements": {"summary": "Barriers for holes were compared with 18 photoemission values from three groups, mostly of simple oxides on GaN. A change of insulator within one group's values was 0.63 eV off, against 1.03 eV for predicting no change, but among the metal oxides alone it was hardly better than predicting no change. Barriers for electrons failed the same check (1.6 eV off, no better than no change), and oxynitrides, the interface's own dipole and the other properties are unchecked.", "properties": {"barrier for holes": {"bar": "missed, with an error in a change of 0.63 eV, where 0.5 was allowed and predicting no change gives 1.03", "least_change_taken_as_resolved": "0.65 eV"}}, "failed": {"barrier for electrons": "an error in a change of 1.63 eV, against a bar of 0.50 and 1.60 for predicting no change"}}, "known_limit": "Against 12 measured cases on GaN and SiC, ten of this method's conduction edges were within about 0.8 eV, as often high as low. MgO's was about 3 eV too low, and that of an oxide of Al and Ti 1.5 eV too high. So a change in the barrier for electrons between insulators was no better than predicting none.", "caveats": ["By our own rule, a cell is partly crystallised if its cations' strongest Bragg peak is over half a perfect crystal's. Glassy ones have 0.15 to 0.4 of it, and some lie between.", "The hybrid's gaps of these glasses can miss those of real films by about 2 eV either way. Silica's is 9.9 eV against a measured 8.9 (Afanas'ev and Stesmans, 2000), and MgO's barriers on GaN are 2.3 eV for holes and 0.1 for electrons, against a measured 1.2 and 2.8 (Supardan and colleagues, 2019)."], "quench_ps": 14.1, "partly_crystallised": false, "density_g_cm3": 4.276, "optical_permittivity_zz": 4.386, "gap_ev": {"r2scan": 3.332, "hse06": 4.52, "dielectric_dependent_pbe0": 5.075, "dielectric_dependent_pbe0_with_vibrations": 4.728}, "cations": {"Hf": {"anions_around": 6.286, "median_bond_angstrom": 2.088}, "Ti": {"anions_around": 5.25, "median_bond_angstrom": 1.909}}, "largest_force_left_ev_angstrom": 0.053, "structure_from_learned_potential": {"lattice_angstrom": [[11.304, 0.0, 0.0], [0.0, 11.304, 0.0], [0.0, 0.0, 11.304]], "sites_fractional": [["Ti", 0.2674, 0.0782, 0.7533], ["O", 0.8995, 0.3431, 0.9423], ["Ti", 0.093, 0.9771, 0.9085], ["Ti", 0.4594, 0.9715, 0.5819], ["Hf", 0.0634, 0.5718, 0.6383], ["O", 0.1144, 0.0756, 0.039], ["O", 0.527, 0.8117, 0.9884], ["Ti", 0.2545, 0.772, 0.7132], ["Ti", 0.7186, 0.7516, 0.3369], ["O", 0.1949, 0.6841, 0.5759], ["Ti", 0.1917, 0.4305, 0.0729], ["O", 0.7467, 0.3781, 0.3865], ["O", 0.5371, 0.9382, 0.2045], ["O", 0.769, 0.8367, 0.7098], ["O", 0.1147, 0.1181, 0.7849], ["O", 0.9934, 0.3221, 0.3418], ["O", 0.9852, 0.4863, 0.4878], ["Ti", 0.8757, 0.3872, 0.7885], ["O", 0.6247, 0.3514, 0.6031], ["O", 0.2266, 0.2564, 0.1669], ["O", 0.7416, 0.0799, 0.8335], ["Ti", 0.2824, 0.6393, 0.2499], ["O", 0.4298, 0.4077, 0.6883], ["Hf", 0.7468, 0.7069, 0.005], ["Hf", 0.4022, 0.3544, 0.8642], ["O", 0.282, 0.0101, 0.9075], ["Ti", 0.7994, 0.735, 0.5867], ["O", 0.3159, 0.0411, 0.597], ["O", 0.3445, 0.2151, 0.7449], ["O", 0.3335, 0.7255, 0.1291], ["O", 0.914, 0.2684, 0.685], ["O", 0.5317, 0.0329, 0.9623], ["O", 0.5022, 0.3748, 0.027], ["O", 0.5315, 0.9151, 0.7411], ["Hf", 0.8335, 0.1644, 0.003], ["O", 0.2967, 0.9198, 0.3585], ["O", 0.9063, 0.5033, 0.2035], ["Ti", 0.1832, 0.0503, 0.4208], ["Hf", 0.5434, 0.1955, 0.0528], ["O", 0.3155, 0.1372, 0.3642], ["O", 0.9414, 0.0499, 0.914], ["O", 0.3289, 0.9893, 0.1357], ["Ti", 0.4711, 0.6804, 0.5109], ["Ti", 0.0991, 0.345, 0.4891], ["O", 0.1192, 0.9098, 0.4845], ["Ti", 0.5292, 0.7644, 0.812], ["O", 0.9187, 0.0105, 0.6761], ["O", 0.7185, 0.5975, 0.6269], ["Ti", 0.6297, 0.9308, 0.0764], ["O", 0.9475, 0.7008, 0.6002], ["O", 0.4999, 0.6612, 0.6827], ["O", 0.6984, 0.2834, 0.0142], ["O", 0.3696, 0.2076, 0.9837], ["Ti", 0.2169, 0.7937, 0.4412], ["Ti", 0.8438, 0.9344, 0.8129], ["O", 0.785, 0.6112, 0.3683], ["O", 0.7195, 0.4276, 0.7984], ["O", 0.0988, 0.5667, 0.0359], ["O", 0.2833, 0.4802, 0.2022], ["O", 0.9152, 0.6579, 0.9897], ["Ti", 0.0668, 0.7101, 0.9293], ["O", 0.0974, 0.171, 0.5294], ["O", 0.3615, 0.6688, 0.3879], ["O", 0.7013, 0.0774, 0.0945], ["Ti", 0.6437, 0.4294, 0.9531], ["Ti", 0.2652, 0.1206, 0.0678], ["O", 0.5078, 0.9937, 0.4347], ["O", 0.7592, 0.8805, 0.9568], ["O", 0.184, 0.9045, 0.7422], ["O", 0.542, 0.1086, 0.6444], ["O", 0.6585, 0.6816, 0.8573], ["Ti", 0.4855, 0.2696, 0.623], ["O", 0.5838, 0.7531, 0.4339], ["Ti", 0.5953, 0.5056, 0.6874], ["Hf", 0.3513, 0.8546, 0.0127], ["O", 0.912, 0.1802, 0.154], ["Ti", 0.0441, 0.2301, 0.2206], ["O", 0.1607, 0.8276, 0.9899], ["Ti", 0.0022, 0.1377, 0.6631], ["O", 0.5062, 0.4129, 0.2927], ["O", 0.3712, 0.8163, 0.5783], ["O", 0.2513, 0.414, 0.9298], ["Ti", 0.5865, 0.078, 0.8069], ["O", 0.4643, 0.2816, 0.463], ["O", 0.5508, 0.2331, 0.8395], ["Ti", 0.4211, 0.0168, 0.2966], ["O", 0.3596, 0.7677, 0.8448], ["O", 0.7111, 0.7831, 0.1661], ["O", 0.1417, 0.4114, 0.6264], ["O", 0.1428, 0.6645, 0.7925], ["O", 0.2293, 0.3626, 0.4071], ["O", 0.7401, 0.5257, 0.0383], ["O", 0.5319, 0.5287, 0.5078], ["Hf", 0.3601, 0.3071, 0.3006], ["O", 0.4672, 0.1744, 0.2116], ["O", 0.9598, 0.5167, 0.7749], ["Ti", 0.8738, 0.4681, 0.3633], ["O", 0.9832, 0.8432, 0.8629], ["O", 0.0476, 0.3633, 0.1003], ["O", 0.1539, 0.7102, 0.3148], ["Ti", 0.5878, 0.3982, 0.4263], ["O", 0.525, 0.4951, 0.8525], ["O", 0.0928, 0.0935, 0.3008], ["Ti", 0.9367, 0.4896, 0.0548], ["O", 0.798, 0.8305, 0.4432]]}, "structure_after_r2scan": {"lattice_angstrom": [[11.696, 0.112, 0.044], [0.112, 11.115, 0.124], [0.044, 0.124, 11.083]], "sites_fractional": [["Ti", 0.264, 0.0874, 0.7513], ["O", 0.8934, 0.3351, 0.9429], ["Ti", 0.0897, 0.9838, 0.9095], ["Ti", 0.4556, 0.9675, 0.5873], ["Hf", 0.0614, 0.5711, 0.6426], ["O", 0.1168, 0.086, 0.0366], ["O", 0.5179, 0.8167, 0.9878], ["Ti", 0.2498, 0.7705, 0.7174], ["Ti", 0.7145, 0.7473, 0.338], ["O", 0.1927, 0.6803, 0.5803], ["Ti", 0.1917, 0.4287, 0.0733], ["O", 0.7477, 0.3723, 0.3847], ["O", 0.5313, 0.936, 0.2048], ["O", 0.7756, 0.8393, 0.716], ["O", 0.1117, 0.124, 0.7845], ["O", 0.9967, 0.3171, 0.3388], ["O", 0.9833, 0.4856, 0.4872], ["Ti", 0.8724, 0.3842, 0.7868], ["O", 0.623, 0.3466, 0.6015], ["O", 0.2272, 0.2593, 0.1653], ["O", 0.7416, 0.0847, 0.8307], ["Ti", 0.2841, 0.6346, 0.252], ["O", 0.4301, 0.4163, 0.6834], ["Hf", 0.7553, 0.7041, 0.0064], ["Hf", 0.4059, 0.363, 0.8644], ["O", 0.2832, 0.0164, 0.9059], ["Ti", 0.8046, 0.7369, 0.5921], ["O", 0.3161, 0.0411, 0.5997], ["O", 0.342, 0.2226, 0.747], ["O", 0.3345, 0.7229, 0.1291], ["O", 0.9147, 0.2718, 0.6759], ["O", 0.5366, 0.0375, 0.96], ["O", 0.5045, 0.3795, 0.0255], ["O", 0.5328, 0.9095, 0.7434], ["Hf", 0.826, 0.1611, 0.0092], ["O", 0.2983, 0.9163, 0.3593], ["O", 0.9084, 0.4972, 0.2013], ["Ti", 0.1858, 0.0488, 0.4197], ["Hf", 0.5426, 0.1975, 0.0554], ["O", 0.3139, 0.138, 0.3652], ["O", 0.9394, 0.0547, 0.9192], ["O", 0.3281, 0.9916, 0.135], ["Ti", 0.4721, 0.6796, 0.5083], ["Ti", 0.1003, 0.3475, 0.4856], ["O", 0.1245, 0.9089, 0.4887], ["Ti", 0.5276, 0.7585, 0.8183], ["O", 0.9237, 0.0112, 0.6765], ["O", 0.724, 0.5976, 0.6255], ["Ti", 0.6259, 0.9277, 0.0784], ["O", 0.9497, 0.7029, 0.6001], ["O", 0.5116, 0.6636, 0.677], ["O", 0.693, 0.2822, 0.0123], ["O", 0.3756, 0.2122, 0.9857], ["Ti", 0.2196, 0.7898, 0.4438], ["Ti", 0.8454, 0.9395, 0.8165], ["O", 0.7849, 0.6062, 0.3652], ["O", 0.7197, 0.4255, 0.7964], ["O", 0.0986, 0.5675, 0.0418], ["O", 0.2867, 0.4761, 0.1995], ["O", 0.9183, 0.6564, 0.9906], ["Ti", 0.0678, 0.7138, 0.9372], ["O", 0.1017, 0.1702, 0.5266], ["O", 0.3597, 0.662, 0.3915], ["O", 0.695, 0.0744, 0.1014], ["Ti", 0.6442, 0.4338, 0.952], ["Ti", 0.2662, 0.1251, 0.0637], ["O", 0.502, 0.991, 0.4373], ["O", 0.7589, 0.8826, 0.9597], ["O", 0.1811, 0.9067, 0.7467], ["O", 0.534, 0.1061, 0.6433], ["O", 0.6594, 0.6834, 0.8642], ["Ti", 0.4842, 0.2739, 0.6249], ["O", 0.5768, 0.7537, 0.4225], ["Ti", 0.6024, 0.5059, 0.6814], ["Hf", 0.347, 0.8549, 0.0104], ["O", 0.9097, 0.1755, 0.1576], ["Ti", 0.0427, 0.2238, 0.2133], ["O", 0.1608, 0.8332, 0.9928], ["Ti", 0.0038, 0.1393, 0.6597], ["O", 0.5072, 0.4124, 0.2868], ["O", 0.3654, 0.8116, 0.5808], ["O", 0.2573, 0.4231, 0.9302], ["Ti", 0.5895, 0.0806, 0.8043], ["O", 0.4616, 0.2847, 0.462], ["O", 0.5482, 0.2377, 0.8311], ["Ti", 0.4183, 0.0165, 0.2978], ["O", 0.3581, 0.7619, 0.8441], ["O", 0.7061, 0.78, 0.1658], ["O", 0.1367, 0.4074, 0.6288], ["O", 0.1381, 0.6637, 0.7983], ["O", 0.2285, 0.3689, 0.4062], ["O", 0.7459, 0.5211, 0.0372], ["O", 0.5426, 0.5294, 0.5001], ["Hf", 0.3602, 0.3107, 0.3012], ["O", 0.4665, 0.1751, 0.2162], ["O", 0.9574, 0.5129, 0.7799], ["Ti", 0.8737, 0.4603, 0.3642], ["O", 0.9838, 0.8481, 0.8707], ["O", 0.05, 0.3564, 0.0893], ["O", 0.1589, 0.7075, 0.3159], ["Ti", 0.5903, 0.3934, 0.4194], ["O", 0.5293, 0.5013, 0.8467], ["O", 0.099, 0.0869, 0.2949], ["Ti", 0.9393, 0.4842, 0.0502], ["O", 0.7878, 0.829, 0.4463]]}, "run_times": ["r²SCAN and HSE06 on the channel's crystal in our DFT code (4 atoms): 11 s on 16 vCPUs (Intel Xeon).", "melt and quench of the insulator on the channel with PET-MAD, 10 runs (282 atoms): 697 to 2,134 s each on 16 vCPUs (AMD EPYC, Intel Xeon).", "r²SCAN relaxation of the stack in our DFT code, 10 runs (372 atoms): 369 to 894 s each on 16 vCPUs (AMD EPYC).", "melt, quench and vibrations of the glass with PET-MAD, on its energy's gradient, 6 runs (105 atoms): 3,963 to 4,126 s each on 4 vCPUs (AMD EPYC).", "r²SCAN relaxation of the glass in our DFT code, 6 runs (105 atoms): 159 to 551 s each on 16 vCPUs (AMD EPYC, Intel Xeon).", "levels of the glass in our DFT code, once with HSE06 and twice with dielectric-dependent PBE0, 6 runs (105 atoms): 315 to 553 s each on 16 vCPUs (AMD EPYC, Intel Xeon)."]}